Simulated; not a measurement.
{"material": "amorphous AlGaO₃ on 4H-SiC", "family": "amorphous insulators on GaN and silicon carbide", "design": {"channel": "4H-SiC", "host": "Al", "guest": "Ga", "share": 0.5, "nitrogen": 0}, "what": "one periodic stack of amorphous AlGaO₃ and 4H-SiC(0001), with two interfaces", "formula": "Al23Ga23C120H24O81Si120", "method": "Quenched from the melt with the learned potential PET-MAD, and partly relaxed in r²SCAN with the channel's inner planes held. The barriers use this stack's line-up, HSE06 edges for the channel, and dielectric-dependent PBE0 edges for the vibrating glass. The channel is two mirrored halves, whose backs are capped with hydrogen and face each other across a gap.", "check_against_measurements": {"summary": "Barriers for holes were compared with 18 photoemission values from three groups, mostly of simple oxides on GaN. A change of insulator within one group's values was 0.63 eV off, against 1.03 eV for predicting no change, but among the metal oxides alone it was hardly better than predicting no change. Barriers for electrons failed the same check (1.6 eV off, no better than no change), and oxynitrides, the interface's own dipole and the other properties are unchecked.", "properties": {"barrier for holes": {"bar": "missed, with an error in a change of 0.63 eV, where 0.5 was allowed and predicting no change gives 1.03", "least_change_taken_as_resolved": "0.65 eV"}}, "failed": {"barrier for electrons": "an error in a change of 1.63 eV, against a bar of 0.50 and 1.60 for predicting no change"}}, "known_limit": "Against 12 measured cases on GaN and SiC, ten of this method's conduction edges were within about 0.8 eV, as often high as low. MgO's was about 3 eV too low, and that of an oxide of Al and Ti 1.5 eV too high. So a change in the barrier for electrons between insulators was no better than predicting none.", "caveats": ["By our own rule, a cell is partly crystallised if its cations' strongest Bragg peak is over half a perfect crystal's. Glassy ones have 0.15 to 0.4 of it, and some lie between.", "The hybrid's gaps of these glasses can miss those of real films by about 2 eV either way. Silica's is 9.9 eV against a measured 8.9 (Afanas'ev and Stesmans, 2000), and MgO's barriers on GaN are 2.3 eV for holes and 0.1 for electrons, against a measured 1.2 and 2.8 (Supardan and colleagues, 2019)."], "against_photoemission": "This very pair wasn't compared. In the check's Al₂O₃ on 4H-SiC, the insulator's conduction edge over the channel's valence edge is 0.82 eV below one group's measured value, and the barrier for holes is 0.71 eV above one group's measured value. In the check's Al₂Hf₂O₇ on 4H-SiC, the insulator's conduction edge over the channel's valence edge is 0.24 eV below one group's measured value, and the barrier for holes is 1.01 eV above one group's measured value. This design may miss by another amount.", "quench_ps": 13.8, "partly_crystallised": false, "strongest_bragg_peak_of_the_cations": 0.231, "barriers_ev": {"electrons": 0.28, "holes": 2.412}, "r2scan_gap_at_one_k_point_ev": 2.74, "largest_force_left_ev_angstrom": 0.421, "structure_from_learned_potential": {"lattice_angstrom": [[9.228, 5.328, 0.0], [-9.228, 5.328, 0.0], [0.0, 0.0, 44.693]], "sites_fractional": [["Si", 0.0048, 0.5021, 0.612], ["Si", 0.1686, 0.8368, 0.6146], ["Si", 0.0001, 0.002, 0.6131], ["Si", 0.1668, 0.3337, 0.6122], ["Si", 0.3376, 0.6671, 0.6127], ["Si", 0.3337, 0.1645, 0.6141], ["Si", 0.5048, 0.5042, 0.6127], ["Si", 0.6674, 0.8358, 0.612], ["Si", 0.502, 0.0072, 0.6151], ["Si", 0.6705, 0.3376, 0.6123], ["Si", 0.8356, 0.6719, 0.6125], ["Si", 0.8385, 0.173, 0.6134], ["C", 0.1706, 0.6706, 0.6], ["C", 0.3335, 0.0003, 0.5993], ["C", 0.1677, 0.1668, 0.5998], ["C", 0.3354, 0.4997, 0.5988], ["C", 0.5012, 0.8375, 0.5999], ["C", 0.5007, 0.334, 0.5999], ["C", 0.669, 0.67, 0.5979], ["C", 0.8349, 0.0033, 0.5995], ["C", 0.6705, 0.1706, 0.5995], ["C", 0.8375, 0.5045, 0.5993], ["C", 0.0028, 0.8373, 0.5994], ["C", 0.0029, 0.3364, 0.5978], ["Si", 0.1676, 0.6678, 0.5571], ["Si", 0.3332, 0.9997, 0.5572], ["Si", 0.1668, 0.1663, 0.557], ["Si", 0.3336, 0.4998, 0.5567], ["Si", 0.4999, 0.8343, 0.5572], ["Si", 0.4997, 0.333, 0.5571], ["Si", 0.6669, 0.6672, 0.5564], ["Si", 0.8336, 0.0006, 0.5569], ["Si", 0.6672, 0.1671, 0.5571], ["Si", 0.8339, 0.5006, 0.5567], ["Si", 0.0007, 0.8343, 0.557], ["Si", 0.0002, 0.3338, 0.5563], ["C", 0.1667, 0.5, 0.5429], ["C", 0.3333, 0.8333, 0.5429], ["C", 0.1667, 1.0, 0.5429], ["C", 0.3333, 0.3333, 0.5429], ["C", 0.5, 0.6667, 0.5429], ["C", 0.5, 0.1667, 0.5429], ["C", 0.6667, 0.5, 0.5429], ["C", 0.8333, 0.8333, 0.5429], ["C", 0.6667, 1.0, 0.5429], ["C", 0.8333, 0.3333, 0.5429], ["C", 0.0, 0.6667, 0.5429], ["C", 0.0, 0.1667, 0.5429], ["Si", 0.1667, 0.5, 0.5005], ["Si", 0.3333, 0.8333, 0.5005], ["Si", 0.1667, 1.0, 0.5005], ["Si", 0.3333, 0.3333, 0.5005], ["Si", 0.5, 0.6667, 0.5005], ["Si", 0.5, 0.1667, 0.5005], ["Si", 0.6667, 0.5, 0.5005], ["Si", 0.8333, 0.8333, 0.5005], ["Si", 0.6667, 1.0, 0.5005], ["Si", 0.8333, 0.3333, 0.5005], ["Si", 0.0, 0.6667, 0.5005], ["Si", 0.0, 0.1667, 0.5005], ["C", 0.1667, 0.6667, 0.4864], ["C", 0.3333, 0.0, 0.4864], ["C", 0.1667, 0.1667, 0.4864], ["C", 0.3333, 0.5, 0.4864], ["C", 0.5, 0.8333, 0.4864], ["C", 0.5, 0.3333, 0.4864], ["C", 0.6667, 0.6667, 0.4864], ["C", 0.8333, 0.0, 0.4864], ["C", 0.6667, 0.1667, 0.4864], ["C", 0.8333, 0.5, 0.4864], ["C", 0.0, 0.8333, 0.4864], ["C", 0.0, 0.3333, 0.4864], ["Si", 0.1667, 0.6667, 0.4441], ["Si", 0.3333, 0.0, 0.4441], ["Si", 0.1667, 0.1667, 0.4441], ["Si", 0.3333, 0.5, 0.4441], ["Si", 0.5, 0.8333, 0.4441], ["Si", 0.5, 0.3333, 0.4441], ["Si", 0.6667, 0.6667, 0.4441], ["Si", 0.8333, 0.0, 0.4441], ["Si", 0.6667, 0.1667, 0.4441], ["Si", 0.8333, 0.5, 0.4441], ["Si", 0.0, 0.8333, 0.4441], ["Si", 0.0, 0.3333, 0.4441], ["C", 1.0, 0.5, 0.4302], ["C", 0.1667, 0.8333, 0.4302], ["C", 0.0, 0.0, 0.4302], ["C", 0.1667, 0.3333, 0.4302], ["C", 0.3333, 0.6667, 0.4302], ["C", 0.3333, 0.1667, 0.4302], ["C", 0.5, 0.5, 0.4302], ["C", 0.6667, 0.8333, 0.4302], ["C", 0.5, 1.0, 0.4302], ["C", 0.6667, 0.3333, 0.4302], ["C", 0.8333, 0.6667, 0.4302], ["C", 0.8333, 0.1667, 0.4302], ["Si", 1.0, 0.5, 0.3878], ["Si", 0.1667, 0.8333, 0.3878], ["Si", 0.0, 0.0, 0.3878], ["Si", 0.1667, 0.3333, 0.3878], ["Si", 0.3333, 0.6667, 0.3878], ["Si", 0.3333, 0.1667, 0.3878], ["Si", 0.5, 0.5, 0.3878], ["Si", 0.6667, 0.8333, 0.3878], ["Si", 0.5, 1.0, 0.3878], ["Si", 0.6667, 0.3333, 0.3878], ["Si", 0.8333, 0.6667, 0.3878], ["Si", 0.8333, 0.1667, 0.3878], ["C", 0.1667, 0.6667, 0.3737], ["C", 0.3333, 0.0, 0.3737], ["C", 0.1667, 0.1667, 0.3737], ["C", 0.3333, 0.5, 0.3737], ["C", 0.5, 0.8333, 0.3737], ["C", 0.5, 0.3333, 0.3737], ["C", 0.6667, 0.6667, 0.3737], ["C", 0.8333, 0.0, 0.3737], ["C", 0.6667, 0.1667, 0.3737], ["C", 0.8333, 0.5, 0.3737], ["C", 0.0, 0.8333, 0.3737], ["C", 0.0, 0.3333, 0.3737], ["H", 0.1667, 0.6667, 0.3498], ["H", 0.3333, 0.0, 0.3498], ["H", 0.1667, 0.1667, 0.3498], ["H", 0.3333, 0.5, 0.3498], ["H", 0.5, 0.8333, 0.3498], ["H", 0.5, 0.3333, 0.3498], ["H", 0.6667, 0.6667, 0.3498], ["H", 0.8333, 0.0, 0.3498], ["H", 0.6667, 0.1667, 0.3498], ["H", 0.8333, 0.5, 0.3498], ["H", 0.0, 0.8333, 0.3498], ["H", 0.0, 0.3333, 0.3498], ["Si", 0.004, 0.5048, 0.9996], ["Si", 0.1686, 0.8369, 0.9991], ["Si", 0.9922, 0.0032, 0.9963], ["Si", 0.1698, 0.3374, 0.9985], ["Si", 0.3406, 0.6726, 0.0019], ["Si", 0.3345, 0.1715, 0.0004], ["Si", 0.5032, 0.5039, 0.0004], ["Si", 0.6672, 0.8373, 0.0004], ["Si", 0.5029, 0.0031, 0.0012], ["Si", 0.6692, 0.3373, 0.9988], ["Si", 0.8308, 0.6664, 0.9982], ["Si", 0.8314, 0.1686, 0.0003], ["C", 0.1707, 0.6723, 0.014], ["C", 0.334, 0.0037, 0.0133], ["C", 0.165, 0.1679, 0.0123], ["C", 0.3347, 0.5022, 0.014], ["C", 0.5027, 0.8382, 0.0155], ["C", 0.5011, 0.3357, 0.0142], ["C", 0.6675, 0.67, 0.014], ["C", 0.8326, 0.0022, 0.0146], ["C", 0.6659, 0.1704, 0.0142], ["C", 0.8359, 0.5027, 0.0136], ["C", 0.0002, 0.8371, 0.0112], ["C", 0.003, 0.3364, 0.0131], ["Si", 0.1669, 0.6677, 0.0563], ["Si", 0.3332, 0.0006, 0.0563], ["Si", 0.1657, 0.1666, 0.0555], ["Si", 0.3333, 0.4999, 0.0563], ["Si", 0.5009, 0.8344, 0.057], ["Si", 0.5004, 0.3337, 0.0563], ["Si", 0.667, 0.6672, 0.0561], ["Si", 0.8335, 0.0002, 0.0562], ["Si", 0.6666, 0.1675, 0.0563], ["Si", 0.8336, 0.5004, 0.0558], ["Si", 0.9997, 0.8341, 0.055], ["Si", 0.0008, 0.3338, 0.0558], ["C", 0.1667, 0.5, 0.0703], ["C", 0.3333, 0.8333, 0.0703], ["C", 0.1667, 1.0, 0.0703], ["C", 0.3333, 0.3333, 0.0703], ["C", 0.5, 0.6667, 0.0703], ["C", 0.5, 0.1667, 0.0703], ["C", 0.6667, 0.5, 0.0703], ["C", 0.8333, 0.8333, 0.0703], ["C", 0.6667, 1.0, 0.0703], ["C", 0.8333, 0.3333, 0.0703], ["C", 0.0, 0.6667, 0.0703], ["C", 0.0, 0.1667, 0.0703], ["Si", 0.1667, 0.5, 0.1127], ["Si", 0.3333, 0.8333, 0.1127], ["Si", 0.1667, 1.0, 0.1127], ["Si", 0.3333, 0.3333, 0.1127], ["Si", 0.5, 0.6667, 0.1127], ["Si", 0.5, 0.1667, 0.1127], ["Si", 0.6667, 0.5, 0.1127], ["Si", 0.8333, 0.8333, 0.1127], ["Si", 0.6667, 1.0, 0.1127], ["Si", 0.8333, 0.3333, 0.1127], ["Si", 0.0, 0.6667, 0.1127], ["Si", 0.0, 0.1667, 0.1127], ["C", 0.1667, 0.6667, 0.1268], ["C", 0.3333, 0.0, 0.1268], ["C", 0.1667, 0.1667, 0.1268], ["C", 0.3333, 0.5, 0.1268], ["C", 0.5, 0.8333, 0.1268], ["C", 0.5, 0.3333, 0.1268], ["C", 0.6667, 0.6667, 0.1268], ["C", 0.8333, 0.0, 0.1268], ["C", 0.6667, 0.1667, 0.1268], ["C", 0.8333, 0.5, 0.1268], ["C", 0.0, 0.8333, 0.1268], ["C", 0.0, 0.3333, 0.1268], ["Si", 0.1667, 0.6667, 0.169], ["Si", 0.3333, 0.0, 0.169], ["Si", 0.1667, 0.1667, 0.169], ["Si", 0.3333, 0.5, 0.169], ["Si", 0.5, 0.8333, 0.169], ["Si", 0.5, 0.3333, 0.169], ["Si", 0.6667, 0.6667, 0.169], ["Si", 0.8333, 0.0, 0.169], ["Si", 0.6667, 0.1667, 0.169], ["Si", 0.8333, 0.5, 0.169], ["Si", 0.0, 0.8333, 0.169], ["Si", 0.0, 0.3333, 0.169], ["C", 1.0, 0.5, 0.183], ["C", 0.1667, 0.8333, 0.183], ["C", 0.0, 0.0, 0.183], ["C", 0.1667, 0.3333, 0.183], ["C", 0.3333, 0.6667, 0.183], ["C", 0.3333, 0.1667, 0.183], ["C", 0.5, 0.5, 0.183], ["C", 0.6667, 0.8333, 0.183], ["C", 0.5, 1.0, 0.183], ["C", 0.6667, 0.3333, 0.183], ["C", 0.8333, 0.6667, 0.183], ["C", 0.8333, 0.1667, 0.183], ["Si", 1.0, 0.5, 0.2253], ["Si", 0.1667, 0.8333, 0.2253], ["Si", 0.0, 0.0, 0.2253], ["Si", 0.1667, 0.3333, 0.2253], ["Si", 0.3333, 0.6667, 0.2253], ["Si", 0.3333, 0.1667, 0.2253], ["Si", 0.5, 0.5, 0.2253], ["Si", 0.6667, 0.8333, 0.2253], ["Si", 0.5, 1.0, 0.2253], ["Si", 0.6667, 0.3333, 0.2253], ["Si", 0.8333, 0.6667, 0.2253], ["Si", 0.8333, 0.1667, 0.2253], ["C", 0.1667, 0.6667, 0.2395], ["C", 0.3333, 0.0, 0.2395], ["C", 0.1667, 0.1667, 0.2395], ["C", 0.3333, 0.5, 0.2395], ["C", 0.5, 0.8333, 0.2395], ["C", 0.5, 0.3333, 0.2395], ["C", 0.6667, 0.6667, 0.2395], ["C", 0.8333, 0.0, 0.2395], ["C", 0.6667, 0.1667, 0.2395], ["C", 0.8333, 0.5, 0.2395], ["C", 0.0, 0.8333, 0.2395], ["C", 0.0, 0.3333, 0.2395], ["H", 0.1667, 0.6667, 0.2634], ["H", 0.3333, 0.0, 0.2634], ["H", 0.1667, 0.1667, 0.2634], ["H", 0.3333, 0.5, 0.2634], ["H", 0.5, 0.8333, 0.2634], ["H", 0.5, 0.3333, 0.2634], ["H", 0.6667, 0.6667, 0.2634], ["H", 0.8333, 0.0, 0.2634], ["H", 0.6667, 0.1667, 0.2634], ["H", 0.8333, 0.5, 0.2634], ["H", 0.0, 0.8333, 0.2634], ["H", 0.0, 0.3333, 0.2634], ["O", 0.4049, 0.0801, 0.9064], ["Ga", 0.3487, 0.0138, 0.9431], ["Ga", 0.8505, 0.3455, 0.6756], ["Ga", 0.6897, 0.5157, 0.6763], ["Al", 0.8495, 0.0577, 0.9398], ["O", 0.3036, 0.0507, 0.7702], ["O", 0.1603, 0.4992, 0.7466], ["O", 0.3049, 0.9935, 0.8354], ["O", 0.0761, 0.5377, 0.801], ["O", 0.0162, 0.5007, 0.6492], ["O", 0.4554, 0.2881, 0.8619], ["O", 0.8113, 0.6712, 0.7438], ["O", 0.8474, 0.0247, 0.6974], ["Al", 0.4394, 0.4193, 0.885], ["Al", 0.8837, 0.2918, 0.8554], ["O", 0.1133, 0.7418, 0.7569], ["Al", 0.4845, 0.6491, 0.8262], ["O", 0.6702, 0.9672, 0.9171], ["Ga", 0.1903, 0.6639, 0.9453], ["Ga", 0.5148, 0.1799, 0.6756], ["O", 0.802, 0.5705, 0.8451], ["Ga", 0.1144, 0.3539, 0.9224], ["O", 0.5241, 0.5225, 0.6492], ["O", 0.3583, 0.6892, 0.9649], ["O", 0.7057, 0.6902, 0.6943], ["O", 0.5519, 0.5336, 0.7496], ["O", 0.055, 0.9965, 0.8602], ["Al", 0.365, 0.3441, 0.9441], ["O", 0.6084, 0.2948, 0.7543], ["O", 0.3673, 0.081, 0.7052], ["Al", 0.6969, 0.4933, 0.7585], ["Al", 0.1779, 0.8756, 0.7874], ["Al", 0.0098, 0.1723, 0.6759], ["O", 0.312, 0.6818, 0.8487], ["O", 0.6644, 0.8297, 0.6491], ["Ga", 0.0112, 0.1108, 0.8386], ["O", 0.504, 0.0276, 0.6505], ["O", 0.9748, 0.4881, 0.854], ["O", 0.7958, 0.2482, 0.8198], ["Al", 0.4078, 0.8807, 0.8293], ["Ga", 0.8254, 0.8606, 0.6736], ["O", 0.9676, 0.0104, 0.9605], ["Al", 0.9366, 0.5711, 0.817], ["O", 0.1916, 0.8418, 0.9609], ["O", 0.6874, 0.204, 0.6946], ["O", 0.6679, 0.3452, 0.9626], ["Al", 0.3512, 0.1814, 0.8288], ["Ga", 0.0503, 0.6832, 0.6808], ["Al", 0.5177, 0.855, 0.9425], ["O", 0.3164, 0.4767, 0.6989], ["O", 0.8631, 0.1917, 0.6497], ["O", 0.3565, 0.8052, 0.9173], ["O", 0.1973, 0.3435, 0.9611], ["Ga", 0.7292, 0.2608, 0.7818], ["O", 0.5397, 0.3954, 0.9153], ["O", 0.4921, 0.9907, 0.9636], ["O", 0.1574, 0.8373, 0.6517], ["Ga", 0.0191, 0.3177, 0.7401], ["Ga", 0.534, 0.8828, 0.77], ["O", 0.0973, 0.7507, 0.8773], ["O", 0.5973, 0.0559, 0.7923], ["Al", 0.7047, 0.0423, 0.8238], ["O", 0.8353, 0.6817, 0.649], ["O", 0.3028, 0.8154, 0.7964], ["O", 0.5084, 0.5599, 0.8588], ["O", 0.5452, 0.8276, 0.8138], ["Ga", 0.5572, 0.2461, 0.8939], ["O", 0.007, 0.324, 0.6965], ["Al", 0.1189, 0.8851, 0.8501], ["Ga", 0.8849, 0.9864, 0.771], ["Ga", 0.4565, 0.1113, 0.7429], ["Al", 0.9154, 0.5856, 0.8774], ["O", 0.519, 0.3604, 0.6948], ["O", 0.8221, 0.0927, 0.8588], ["O", 0.6776, 0.3491, 0.6494], ["O", 0.1696, 0.1741, 0.6956], ["O", 0.8248, 0.2229, 0.7493], ["O", 0.0284, 0.9298, 0.7664], ["Ga", 0.6163, 0.4899, 0.8318], ["Ga", 0.1975, 0.0194, 0.682], ["O", 0.5088, 0.7314, 0.7092], ["Ga", 0.5083, 0.666, 0.6714], ["O", 0.7996, 0.4761, 0.7883], ["O", 0.0446, 0.8435, 0.7016], ["O", 0.3279, 0.507, 0.8063], ["O", 0.3432, 0.6464, 0.6492], ["Al", 0.9953, 0.789, 0.7399], ["O", 0.9919, 0.0062, 0.6513], ["O", 0.5368, 0.9926, 0.7357], ["O", 0.8206, 0.5327, 0.9088], ["O", 0.1926, 0.6435, 0.6962], ["O", 0.4998, 0.4921, 0.9639], ["O", 0.3374, 0.1738, 0.962], ["O", 0.293, 0.3679, 0.9089], ["O", 0.706, 0.8741, 0.7532], ["Al", 0.3443, 0.329, 0.7098], ["O", 0.5515, 0.9862, 0.8543], ["O", 0.0278, 0.5202, 0.9635], ["O", 0.3324, 0.1516, 0.6507], ["O", 0.3822, 0.7073, 0.7575], ["O", 0.865, 0.5212, 0.6918], ["O", 0.0315, 0.1631, 0.7556], ["O", 0.8107, 0.6517, 0.9625], ["Al", 0.3194, 0.6238, 0.722], ["O", 0.152, 0.326, 0.6489], ["Ga", 0.1878, 0.1439, 0.7697], ["Al", 0.7145, 0.4983, 0.94], ["Al", 0.4328, 0.4503, 0.7815], ["Ga", 0.2422, 0.6989, 0.8855], ["O", 0.0663, 0.3096, 0.8471], ["Al", 0.6785, 0.0551, 0.884], ["Ga", 0.7191, 0.0791, 0.718], ["O", 0.9577, 0.1907, 0.9127], ["O", 0.8201, 0.165, 0.9648], ["O", 0.5969, 0.6052, 0.8035], ["O", 0.1885, 0.1625, 0.8119], ["O", 0.6543, 0.8454, 0.9642], ["O", 0.4781, 0.3342, 0.8063], ["Al", 0.2023, 0.6472, 0.7727], ["Al", 0.6503, 0.7068, 0.7321], ["O", 0.721, 0.2416, 0.8832], ["Ga", 0.1766, 0.4876, 0.6725], ["Ga", 0.1687, 0.487, 0.8289], ["O", 0.3226, 0.3136, 0.7512], ["O", 0.1472, 0.5382, 0.9109], ["O", 0.858, 0.022, 0.8092], ["O", 0.0456, 0.7736, 0.8169]]}, "structure_after_r2scan": {"lattice_angstrom": [[9.228, 5.328, 0.0], [-9.228, 5.328, 0.0], [0.0, 0.0, 44.693]], "sites_fractional": [["Si", 0.0031, 0.4986, 0.6123], ["Si", 0.1665, 0.8336, 0.6152], ["Si", 0.997, 0.9976, 0.613], ["Si", 0.1641, 0.3289, 0.6122], ["Si", 0.3346, 0.6627, 0.6133], ["Si", 0.3318, 0.1612, 0.6144], ["Si", 0.5025, 0.5006, 0.6128], ["Si", 0.6639, 0.8317, 0.6123], ["Si", 0.4997, 0.0038, 0.6153], ["Si", 0.6686, 0.3348, 0.6123], ["Si", 0.8334, 0.6688, 0.6127], ["Si", 0.8358, 0.1691, 0.6132], ["C", 0.1688, 0.6678, 0.6004], ["C", 0.3316, 0.9971, 0.5995], ["C", 0.1655, 0.163, 0.5999], ["C", 0.333, 0.4962, 0.599], ["C", 0.4983, 0.8339, 0.6003], ["C", 0.4988, 0.3313, 0.6], ["C", 0.6668, 0.667, 0.5981], ["C", 0.8318, 0.9994, 0.5995], ["C", 0.6681, 0.1675, 0.5995], ["C", 0.8362, 0.502, 0.5994], ["C", 0.0012, 0.834, 0.5996], ["C", 0.0009, 0.3332, 0.5979], ["Si", 0.1675, 0.6675, 0.5573], ["Si", 0.3327, 0.999, 0.5574], ["Si", 0.1665, 0.1656, 0.5571], ["Si", 0.3332, 0.4991, 0.5568], ["Si", 0.4993, 0.8336, 0.5574], ["Si", 0.4993, 0.3325, 0.5572], ["Si", 0.6667, 0.6667, 0.5565], ["Si", 0.8329, 0.9999, 0.5569], ["Si", 0.6668, 0.1665, 0.5572], ["Si", 0.8339, 0.5003, 0.5569], ["Si", 0.0006, 0.8338, 0.5571], ["Si", 0.9999, 0.3334, 0.5564], ["C", 0.1667, 0.5, 0.5429], ["C", 0.3333, 0.8333, 0.5429], ["C", 0.1667, 1.0, 0.5429], ["C", 0.3333, 0.3333, 0.5429], ["C", 0.5, 0.6667, 0.5429], ["C", 0.5, 0.1667, 0.5429], ["C", 0.6667, 0.5, 0.5429], ["C", 0.8333, 0.8333, 0.5429], ["C", 0.6667, 1.0, 0.5429], ["C", 0.8333, 0.3333, 0.5429], ["C", 0.0, 0.6667, 0.5429], ["C", 0.0, 0.1667, 0.5429], ["Si", 0.1667, 0.5, 0.5005], ["Si", 0.3333, 0.8333, 0.5005], ["Si", 0.1667, 1.0, 0.5005], ["Si", 0.3333, 0.3333, 0.5005], ["Si", 0.5, 0.6667, 0.5005], ["Si", 0.5, 0.1667, 0.5005], ["Si", 0.6667, 0.5, 0.5005], ["Si", 0.8333, 0.8333, 0.5005], ["Si", 0.6667, 1.0, 0.5005], ["Si", 0.8333, 0.3333, 0.5005], ["Si", 0.0, 0.6667, 0.5005], ["Si", 0.0, 0.1667, 0.5005], ["C", 0.1667, 0.6667, 0.4864], ["C", 0.3333, 0.0, 0.4864], ["C", 0.1667, 0.1667, 0.4864], ["C", 0.3333, 0.5, 0.4864], ["C", 0.5, 0.8333, 0.4864], ["C", 0.5, 0.3333, 0.4864], ["C", 0.6667, 0.6667, 0.4864], ["C", 0.8333, 0.0, 0.4864], ["C", 0.6667, 0.1667, 0.4864], ["C", 0.8333, 0.5, 0.4864], ["C", 0.0, 0.8333, 0.4864], ["C", 0.0, 0.3333, 0.4864], ["Si", 0.1667, 0.6667, 0.4441], ["Si", 0.3333, 0.0, 0.4441], ["Si", 0.1667, 0.1667, 0.4441], ["Si", 0.3333, 0.5, 0.4441], ["Si", 0.5, 0.8333, 0.4441], ["Si", 0.5, 0.3333, 0.4441], ["Si", 0.6667, 0.6667, 0.4441], ["Si", 0.8333, 0.0, 0.4441], ["Si", 0.6667, 0.1667, 0.4441], ["Si", 0.8333, 0.5, 0.4441], ["Si", 0.0, 0.8333, 0.4441], ["Si", 0.0, 0.3333, 0.4441], ["C", 1.0, 0.5, 0.4302], ["C", 0.1667, 0.8333, 0.4302], ["C", 0.0, 0.0, 0.4302], ["C", 0.1667, 0.3333, 0.4302], ["C", 0.3333, 0.6667, 0.4302], ["C", 0.3333, 0.1667, 0.4302], ["C", 0.5, 0.5, 0.4302], ["C", 0.6667, 0.8333, 0.4302], ["C", 0.5, 1.0, 0.4302], ["C", 0.6667, 0.3333, 0.4302], ["C", 0.8333, 0.6667, 0.4302], ["C", 0.8333, 0.1667, 0.4302], ["Si", 1.0, 0.5, 0.3878], ["Si", 0.1667, 0.8333, 0.3878], ["Si", 0.0, 0.0, 0.3878], ["Si", 0.1667, 0.3333, 0.3878], ["Si", 0.3333, 0.6667, 0.3878], ["Si", 0.3333, 0.1667, 0.3878], ["Si", 0.5, 0.5, 0.3878], ["Si", 0.6667, 0.8333, 0.3878], ["Si", 0.5, 1.0, 0.3878], ["Si", 0.6667, 0.3333, 0.3878], ["Si", 0.8333, 0.6667, 0.3878], ["Si", 0.8333, 0.1667, 0.3878], ["C", 0.1667, 0.6667, 0.3737], ["C", 0.3333, 0.0, 0.3737], ["C", 0.1667, 0.1667, 0.3737], ["C", 0.3333, 0.5, 0.3737], ["C", 0.5, 0.8333, 0.3737], ["C", 0.5, 0.3333, 0.3737], ["C", 0.6667, 0.6667, 0.3737], ["C", 0.8333, 0.0, 0.3737], ["C", 0.6667, 0.1667, 0.3737], ["C", 0.8333, 0.5, 0.3737], ["C", 0.0, 0.8333, 0.3737], ["C", 0.0, 0.3333, 0.3737], ["H", 0.1667, 0.6667, 0.3498], ["H", 0.3333, 0.0, 0.3498], ["H", 0.1667, 0.1667, 0.3498], ["H", 0.3333, 0.5, 0.3498], ["H", 0.5, 0.8333, 0.3498], ["H", 0.5, 0.3333, 0.3498], ["H", 0.6667, 0.6667, 0.3498], ["H", 0.8333, 0.0, 0.3498], ["H", 0.6667, 0.1667, 0.3498], ["H", 0.8333, 0.5, 0.3498], ["H", 0.0, 0.8333, 0.3498], ["H", 0.0, 0.3333, 0.3498], ["Si", 0.0017, 0.5029, 1.0], ["Si", 0.1678, 0.8349, 0.9994], ["Si", 0.99, 0.9992, 0.9968], ["Si", 0.1685, 0.3337, 0.9987], ["Si", 0.3387, 0.6691, 0.0022], ["Si", 0.3319, 0.1668, 0.0004], ["Si", 0.5024, 0.5013, 0.001], ["Si", 0.666, 0.8349, 0.0008], ["Si", 0.5006, 0.9981, 0.0019], ["Si", 0.6664, 0.3321, 0.9989], ["Si", 0.8301, 0.665, 0.9984], ["Si", 0.8298, 0.1651, 0.9997], ["C", 0.1696, 0.6698, 0.0142], ["C", 0.3331, 0.0013, 0.0137], ["C", 0.1635, 0.1647, 0.0125], ["C", 0.3339, 0.4994, 0.0139], ["C", 0.501, 0.8341, 0.0159], ["C", 0.4996, 0.3325, 0.014], ["C", 0.6668, 0.6678, 0.0141], ["C", 0.8312, 0.0003, 0.0148], ["C", 0.665, 0.1674, 0.014], ["C", 0.8326, 0.4993, 0.0135], ["C", 0.9991, 0.8342, 0.0114], ["C", 0.0011, 0.3338, 0.0126], ["Si", 0.167, 0.6675, 0.0564], ["Si", 0.3329, 0.0002, 0.0564], ["Si", 0.1653, 0.1659, 0.0555], ["Si", 0.3332, 0.4995, 0.0564], ["Si", 0.5006, 0.8336, 0.0572], ["Si", 0.5001, 0.333, 0.0563], ["Si", 0.6669, 0.667, 0.0562], ["Si", 0.8332, 0.9999, 0.0563], ["Si", 0.6665, 0.1671, 0.0563], ["Si", 0.8329, 0.4996, 0.0558], ["Si", 0.9995, 0.8335, 0.0551], ["Si", 0.0004, 0.333, 0.0556], ["C", 0.1667, 0.5, 0.0703], ["C", 0.3333, 0.8333, 0.0703], ["C", 0.1667, 1.0, 0.0703], ["C", 0.3333, 0.3333, 0.0703], ["C", 0.5, 0.6667, 0.0703], ["C", 0.5, 0.1667, 0.0703], ["C", 0.6667, 0.5, 0.0703], ["C", 0.8333, 0.8333, 0.0703], ["C", 0.6667, 1.0, 0.0703], ["C", 0.8333, 0.3333, 0.0703], ["C", 0.0, 0.6667, 0.0703], ["C", 0.0, 0.1667, 0.0703], ["Si", 0.1667, 0.5, 0.1127], ["Si", 0.3333, 0.8333, 0.1127], ["Si", 0.1667, 1.0, 0.1127], ["Si", 0.3333, 0.3333, 0.1127], ["Si", 0.5, 0.6667, 0.1127], ["Si", 0.5, 0.1667, 0.1127], ["Si", 0.6667, 0.5, 0.1127], ["Si", 0.8333, 0.8333, 0.1127], ["Si", 0.6667, 1.0, 0.1127], ["Si", 0.8333, 0.3333, 0.1127], ["Si", 0.0, 0.6667, 0.1127], ["Si", 0.0, 0.1667, 0.1127], ["C", 0.1667, 0.6667, 0.1268], ["C", 0.3333, 0.0, 0.1268], ["C", 0.1667, 0.1667, 0.1268], ["C", 0.3333, 0.5, 0.1268], ["C", 0.5, 0.8333, 0.1268], ["C", 0.5, 0.3333, 0.1268], ["C", 0.6667, 0.6667, 0.1268], ["C", 0.8333, 0.0, 0.1268], ["C", 0.6667, 0.1667, 0.1268], ["C", 0.8333, 0.5, 0.1268], ["C", 0.0, 0.8333, 0.1268], ["C", 0.0, 0.3333, 0.1268], ["Si", 0.1667, 0.6667, 0.169], ["Si", 0.3333, 0.0, 0.169], ["Si", 0.1667, 0.1667, 0.169], ["Si", 0.3333, 0.5, 0.169], ["Si", 0.5, 0.8333, 0.169], ["Si", 0.5, 0.3333, 0.169], ["Si", 0.6667, 0.6667, 0.169], ["Si", 0.8333, 0.0, 0.169], ["Si", 0.6667, 0.1667, 0.169], ["Si", 0.8333, 0.5, 0.169], ["Si", 0.0, 0.8333, 0.169], ["Si", 0.0, 0.3333, 0.169], ["C", 1.0, 0.5, 0.183], ["C", 0.1667, 0.8333, 0.183], ["C", 0.0, 0.0, 0.183], ["C", 0.1667, 0.3333, 0.183], ["C", 0.3333, 0.6667, 0.183], ["C", 0.3333, 0.1667, 0.183], ["C", 0.5, 0.5, 0.183], ["C", 0.6667, 0.8333, 0.183], ["C", 0.5, 1.0, 0.183], ["C", 0.6667, 0.3333, 0.183], ["C", 0.8333, 0.6667, 0.183], ["C", 0.8333, 0.1667, 0.183], ["Si", 1.0, 0.5, 0.2253], ["Si", 0.1667, 0.8333, 0.2253], ["Si", 0.0, 0.0, 0.2253], ["Si", 0.1667, 0.3333, 0.2253], ["Si", 0.3333, 0.6667, 0.2253], ["Si", 0.3333, 0.1667, 0.2253], ["Si", 0.5, 0.5, 0.2253], ["Si", 0.6667, 0.8333, 0.2253], ["Si", 0.5, 1.0, 0.2253], ["Si", 0.6667, 0.3333, 0.2253], ["Si", 0.8333, 0.6667, 0.2253], ["Si", 0.8333, 0.1667, 0.2253], ["C", 0.1667, 0.6667, 0.2395], ["C", 0.3333, 0.0, 0.2395], ["C", 0.1667, 0.1667, 0.2395], ["C", 0.3333, 0.5, 0.2395], ["C", 0.5, 0.8333, 0.2395], ["C", 0.5, 0.3333, 0.2395], ["C", 0.6667, 0.6667, 0.2395], ["C", 0.8333, 0.0, 0.2395], ["C", 0.6667, 0.1667, 0.2395], ["C", 0.8333, 0.5, 0.2395], ["C", 0.0, 0.8333, 0.2395], ["C", 0.0, 0.3333, 0.2395], ["H", 0.1667, 0.6667, 0.2634], ["H", 0.3333, 0.0, 0.2634], ["H", 0.1667, 0.1667, 0.2634], ["H", 0.3333, 0.5, 0.2634], ["H", 0.5, 0.8333, 0.2634], ["H", 0.5, 0.3333, 0.2634], ["H", 0.6667, 0.6667, 0.2634], ["H", 0.8333, 0.0, 0.2634], ["H", 0.6667, 0.1667, 0.2634], ["H", 0.8333, 0.5, 0.2634], ["H", 0.0, 0.8333, 0.2634], ["H", 0.0, 0.3333, 0.2634], ["O", 0.471, 0.097, 0.9122], ["Ga", 0.3523, 0.0076, 0.9429], ["Ga", 0.8472, 0.3374, 0.6751], ["Ga", 0.6883, 0.5072, 0.6766], ["Al", 0.8353, 0.0376, 0.94], ["O", 0.2898, 0.0105, 0.7715], ["O", 0.1557, 0.4716, 0.7489], ["O", 0.2445, 0.9533, 0.8324], ["O", 0.0725, 0.4941, 0.8041], ["O", 0.0158, 0.4946, 0.6497], ["O", 0.419, 0.2451, 0.8603], ["O", 0.7996, 0.643, 0.7464], ["O", 0.838, 0.011, 0.6966], ["Al", 0.4229, 0.3773, 0.884], ["Al", 0.8741, 0.2541, 0.8566], ["O", 0.1043, 0.7151, 0.763], ["Al", 0.5168, 0.6036, 0.8233], ["O", 0.654, 0.9467, 0.917], ["Ga", 0.1852, 0.6564, 0.9458], ["Ga", 0.5095, 0.1744, 0.6753], ["O", 0.7753, 0.4991, 0.8477], ["Ga", 0.1047, 0.3295, 0.9221], ["O", 0.5205, 0.5168, 0.6495], ["O", 0.3556, 0.6826, 0.965], ["O", 0.7064, 0.6797, 0.6952], ["O", 0.5341, 0.508, 0.7511], ["O", 0.0118, 0.949, 0.8611], ["Al", 0.3612, 0.3369, 0.9436], ["O", 0.5957, 0.2733, 0.7581], ["O", 0.3616, 0.0794, 0.706], ["Al", 0.687, 0.4816, 0.7672], ["Al", 0.183, 0.8455, 0.7953], ["Al", 0.0026, 0.1583, 0.6753], ["O", 0.2917, 0.6275, 0.8536], ["O", 0.6575, 0.8218, 0.6495], ["Ga", 0.9937, 0.0739, 0.8371], ["O", 0.5007, 0.0217, 0.6509], ["O", 0.9694, 0.4512, 0.858], ["O", 0.7755, 0.2155, 0.8214], ["Al", 0.4069, 0.7953, 0.8328], ["Ga", 0.818, 0.847, 0.673], ["O", 0.9608, 0.0009, 0.9613], ["Al", 0.9269, 0.5215, 0.8197], ["O", 0.1916, 0.841, 0.9615], ["O", 0.6829, 0.1994, 0.6941], ["O", 0.6603, 0.3379, 0.9618], ["Al", 0.3152, 0.1423, 0.8286], ["Ga", 0.0503, 0.6702, 0.6823], ["Al", 0.5089, 0.8437, 0.9432], ["O", 0.3009, 0.4485, 0.7002], ["O", 0.8584, 0.1847, 0.6496], ["O", 0.3347, 0.7917, 0.9172], ["O", 0.1984, 0.3395, 0.9615], ["Ga", 0.7224, 0.2336, 0.782], ["O", 0.5237, 0.3834, 0.9171], ["O", 0.4882, 0.9792, 0.9649], ["O", 0.1542, 0.8311, 0.6529], ["Ga", 0.0106, 0.2945, 0.7399], ["Ga", 0.5308, 0.8657, 0.7635], ["O", 0.0612, 0.7095, 0.8806], ["O", 0.5957, 0.0126, 0.7909], ["Al", 0.6924, 0.0076, 0.8238], ["O", 0.8317, 0.6783, 0.6493], ["O", 0.2924, 0.7668, 0.8031], ["O", 0.5111, 0.5195, 0.8581], ["O", 0.555, 0.7784, 0.8197], ["Ga", 0.6365, 0.2728, 0.9136], ["O", 0.9987, 0.3084, 0.6966], ["Al", 0.0747, 0.8366, 0.8513], ["Ga", 0.8717, 0.9652, 0.7696], ["Ga", 0.4444, 0.0968, 0.744], ["Al", 0.8886, 0.5316, 0.8798], ["O", 0.5151, 0.3508, 0.6942], ["O", 0.7938, 0.0533, 0.8593], ["O", 0.6765, 0.3451, 0.6493], ["O", 0.1565, 0.1507, 0.6947], ["O", 0.8152, 0.199, 0.7489], ["O", 0.0077, 0.9027, 0.7669], ["Ga", 0.5868, 0.4041, 0.8345], ["Ga", 0.1904, 0.9985, 0.6827], ["O", 0.4973, 0.7021, 0.7104], ["Ga", 0.5031, 0.6584, 0.6713], ["O", 0.8072, 0.4434, 0.7885], ["O", 0.0495, 0.8219, 0.7055], ["O", 0.3405, 0.4781, 0.8064], ["O", 0.3375, 0.6385, 0.65], ["Al", 0.9878, 0.7583, 0.7437], ["O", 0.984, 0.9962, 0.651], ["O", 0.53, 0.9827, 0.7328], ["O", 0.7861, 0.4783, 0.9124], ["O", 0.1857, 0.6228, 0.6981], ["O", 0.5053, 0.4881, 0.9638], ["O", 0.3348, 0.167, 0.962], ["O", 0.2793, 0.3423, 0.9084], ["O", 0.6938, 0.8435, 0.7526], ["Al", 0.3337, 0.3007, 0.7086], ["O", 0.5201, 0.9485, 0.854], ["O", 0.0201, 0.5225, 0.9641], ["O", 0.3299, 0.1456, 0.6509], ["O", 0.3684, 0.6932, 0.7577], ["O", 0.8629, 0.5116, 0.6916], ["O", 0.0215, 0.1405, 0.7552], ["O", 0.8075, 0.6508, 0.9626], ["Al", 0.3083, 0.5953, 0.7235], ["O", 0.1473, 0.3153, 0.649], ["Ga", 0.1679, 0.0998, 0.7686], ["Al", 0.6819, 0.4997, 0.9431], ["Al", 0.4122, 0.3947, 0.7797], ["Ga", 0.2118, 0.663, 0.8863], ["O", 0.0547, 0.2706, 0.8478], ["Al", 0.6456, 0.0279, 0.8834], ["Ga", 0.7135, 0.0714, 0.7155], ["O", 0.9487, 0.1664, 0.9129], ["O", 0.8141, 0.1557, 0.9642], ["O", 0.6168, 0.5388, 0.8025], ["O", 0.1627, 0.1373, 0.8106], ["O", 0.6528, 0.8416, 0.9645], ["O", 0.4483, 0.2787, 0.8051], ["Al", 0.1898, 0.6148, 0.7755], ["Al", 0.6433, 0.6762, 0.7325], ["O", 0.7297, 0.2219, 0.8854], ["Ga", 0.1725, 0.473, 0.673], ["Ga", 0.1756, 0.4469, 0.8298], ["O", 0.3103, 0.2686, 0.7498], ["O", 0.1377, 0.5152, 0.914], ["O", 0.8451, 0.995, 0.8082], ["O", 0.0191, 0.719, 0.8197]]}, "definitions": "The barrier for holes is the channel's valence edge less the insulator's, and that for electrons is the insulator's conduction edge less the channel's. By our own rule, the glass's valence edge passes over one filled level for every 20 anions, which in oxides usually puts it 0.2 to 0.7 eV under the highest, and with nitrogen can put it further. Its conduction edge passes over up to as many empty levels that are spread over fewer than ten atoms.", "run_times": ["r²SCAN and HSE06 on the channel's crystal (8 atoms): 8 s on 16 vCPUs (Intel Xeon).", "melt, quench and vibrations of the glass with PET-MAD, 6 runs (125 atoms): 2,563 to 3,198 s each on 4 vCPUs (AMD EPYC).", "r²SCAN relaxation of the glass in the DFT code, 6 runs (125 atoms): 83 to 258 s each on 16 vCPUs (AMD EPYC).", "levels of the glass in the DFT code, once with HSE06 and twice with dielectric-dependent PBE0, 6 runs (125 atoms): 264 to 330 s each on 16 vCPUs (AMD EPYC).", "melt and quench of the insulator on the channel with PET-MAD, 10 runs (295 atoms): 912 to 1,939 s each on 16 vCPUs (AMD EPYC, Intel Xeon).", "r²SCAN relaxation of the stack in the DFT code, 10 runs (391 atoms): 160 to 506 s each on 16 vCPUs (AMD EPYC, Intel Xeon)."]}